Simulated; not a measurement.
{"formula": "Ca5Pd4", "space_group": "C2/m", "property": "optical response and colour of a metal", "method": {"name": "r²SCAN", "program": "dft", "known_error": "In our tests on 21 metals, its reflectance near 633 nm missed the measured one by 4 percentage points in the median, but by 19 to 28 in copper, TiN and AuAl₂, and in an earlier test by 38 in VN."}, "notes": ["The spectrum is that of independent particles, without local fields or spin–orbit coupling. The free electrons' damping isn't calculated, but taken as 0.1 eV. The transitions between bands are smeared by 0.1 eV, and their lifetimes, which would smooth peaks and dips, are left out.", "A reflectance is a flat surface's at normal incidence, and the colour is that of its mirror reflection in daylight. They and ε are means over polarisations. The film is free-standing and has that mean ε, and the sunlight is AM1.5G. The sphere is far smaller than the wavelength, and a value for a range is a mean over photon energy.", "The lowest plasmon is taken as the first energy at which ε₁ rises through zero with an ε₂ under 2, or under 5 if that zero is sharp. The strongest peak of energy loss can lie far higher. Over 8 eV ε₁ often grazes zero, so the plasmon can be many eV wide, and another zero could have counted. Its energy hasn't been tested against measurement."], "caution": "The crystal's structure or ground state is in some doubt; see the notes after the results.", "values": {"unscreened_plasma_energy_of_free_electrons_eV": 3.36, "least_unscreened_plasma_energy_over_polarisations_eV": 3.07, "polarisation_of_plasmon_and_onset": "in the direction in which the crystal conducts best", "lowest_plasmon_eV": 9.37, "interband_onset_eV": null, "reflectance_percent": {"450 nm": 42, "550 nm": 49, "633 nm": 56, "650 nm": 58}, "permittivity_at_633_nm": {"ε1": -5.3, "ε2": 9.2}, "interband_ε2": {"0.5 eV": 58, "0.75 eV": 39, "1 eV": 29, "1.25 eV": 25, "1.5 eV": 17, "2 eV": 8.9, "3 eV": 7.4, "5 eV": 3.9}, "plasmonic_quality_−ε1/ε2_at_633_nm": 0.58, "colour_CIELAB": {"L*": 76, "a*": 2, "b*": 8, "C*": 9}, "sunlight_absorbed_by_an_opaque_piece_percent": 42, "daylight_through_a_10_nm_film_percent": 45, "width_of_hyperbolic_range_eV": 0.0, "absorption_of_a_small_sphere_in_water_um2_per_um3": {"400 to 700 nm": 31, "700 to 1350 nm": 6.5}, "mean_interband_ε2_from_800_to_2500_nm": 32}, "structure": {"cell": {"a": 10.958, "b": 4.218, "c": 10.329, "beta": 111.89}, "sites": [["Ca", "2a", 0, 0, 0], ["Ca", "4i", 0.1055, 0, 0.3961], ["Ca", "4i", 0.2406, 0, 0.8213], ["Pd", "4i", 0.3861, 0, 0.3862], ["Pd", "4i", 0.4508, 0, 0.1584]], "relaxed_in": "r²SCAN", "starting_structure": "a calculated one from the Alexandria database"}, "ground_state": {"method": "r²SCAN", "program": "dft", "energy_above_hull_meV_per_atom": 23, "magnetic_order": "none"}, "notes_on_the_results": {"notes": ["The free electrons' plasma energy is 3.36 eV (3.8 at 20° from c, 3.1 at 42° from a and 3.1 along b). The plasmon is given for light polarised in the direction in which the crystal conducts best. With the transitions between bands, the lowest plasmon lies at 9.37 eV, where that polarisation's ε₁ rises through zero and ε₂, with the free electrons' part, is 0.88.", "For light polarised in the direction in which the crystal conducts best, the ε₂ of the transitions between bands is already over 1 at 0.3 eV, the lowest energy that is looked at, so no onset is given. A clear window, in which it stays under 1 just above the plasmon, is looked for only where the plasmon lies under 5 eV.", "At 633 nm, by axis, ε is −9.2 + 9.4i at 4° from c, −3.8 + 7.9i along b and −2.9 + 10i nearly perpendicular to the bc plane. Depending on the polarisation, the reflectance runs from 49 to 67%, a contrast of 18 points.", "The absorption of a small sphere of it in water has no strong, clear peak between 0.5 and 5 eV, but rises to 103 μm² per μm³ by 5 eV. The sphere's plasmon needs ε₁ near −3.5 and a small ε₂.", "From 2.32 eV to 3.11 eV, ε₁ is negative for one polarisation and positive for another, and that is the widest of several such stretches. But to count as hyperbolic it has to be larger in size than ε₂ in both, and no such range is 0.05 eV wide. Within that stretch it comes nearest at 2.88 eV, where ε is −3.0 + 5.9i at 11° from c and 1.9 + 7.9i along b.", "The remaining notes are on the crystal's structure and ground state.", "Another structure of this formula, one built by analogy with a form of Sr₅Pb₄, in space group Pnma, lies 22 meV per atom below the crystal."]}, "run_times": {"this_property": ["r²SCAN single point with independent-particle optics (9 atoms, 288 k-points, 144-point k-mesh for the optics, 169 bands, k·p interpolation between the k-points): 4.7 min on 4 vCPUs (Intel Xeon)."]}}